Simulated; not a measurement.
{"formula": "NaLiGe2F6", "space_group": "C2/c", "property": "electric field gradients and quadrupole couplings", "method": {"name": "r²SCAN", "program": "dft", "known_error": "In our tests on 74 crystals, 83 quadrupole couplings of various elements lay typically 10% from the measured ones, and within 25% four times in five, though small ones can be far off."}, "notes": ["The gradients are for atoms at rest. Vzz is the tensor's principal value of largest size. A coupling is the size of eQVzz/h, for the isotope's tabulated quadrupole moment Q (Stone, IAEA, INDC(NDS)-0833, 2021). A site's number counts its element's sites in the structure's order.", "The remaining notes are on the crystal's structure and ground state.", "The gap of a halide in r²SCAN is typically 25 to 35% too narrow, by our tests."], "caution": "Some of these results are doubtful; see the notes after them.", "values": {"sites": {"Na": {"Vzz_1e21_V_per_m2": 1.6, "asymmetry": 0.01, "Vzz_axis": "at 78° to its shortest bond (to F)", "isotope": "23Na", "quadrupole_coupling_size_MHz": 4.03, "highest_NQR_line_MHz": 2.01}, "Li": {"Vzz_1e21_V_per_m2": -0.077, "asymmetry": 0.9, "isotope": "7Li", "quadrupole_coupling_size_MHz": 0.075, "highest_NQR_line_MHz": 0.042}, "Ge": {"Vzz_1e21_V_per_m2": -17.9, "asymmetry": 0.21, "isotope": "73Ge", "quadrupole_coupling_size_MHz": 85.0, "highest_NQR_line_MHz": 14.1}, "F1": {"Vzz_1e21_V_per_m2": 8.19, "asymmetry": 0.09}, "F2": {"Vzz_1e21_V_per_m2": 10.3, "asymmetry": 0.25}, "F3": {"Vzz_1e21_V_per_m2": 9.99, "asymmetry": 0.2}}}, "structure": {"cell": {"a": 9.868, "b": 10.152, "c": 7.144, "beta": 118.2}, "sites": [["Na", "4e", 0, 0.054, 0.25], ["Li", "4e", 0, 0.7499, 0.25], ["Ge", "8f", 0.1802, 0.3718, 0.2575], ["F", "8f", 0.1034, 0.1229, 0.6582], ["F", "8f", 0.1319, 0.3489, 0.9781], ["F", "8f", 0.1859, 0.1913, 0.2931]], "relaxed_in": "r²SCAN", "starting_structure": "a calculated one from the Alexandria database"}, "ground_state": {"method": "r²SCAN", "program": "dft", "energy_above_hull_meV_per_atom": 102, "magnetic_order": "none"}, "notes_on_the_results": {"notes": ["Where the asymmetry is near 1, Vzz's sign and axis say little."]}, "run_times": {"this_property": ["r²SCAN single point with electric field gradients (20 atoms, 144 k-points): 4 s on 16 vCPUs (AMD EPYC)."]}}